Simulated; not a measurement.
{"formula": "MgSeO3·2H2O", "space_group": "P2_1/c", "property": "lattice thermal conductivity", "of": {"temperature_K": 600}, "method": {"name": "the phonons' Boltzmann equation with three-phonon, four-phonon and isotope scattering, and wave-like tunnelling between branches, on forces from r²SCAN", "program": "The DFT code, phono3py 4.13 and FourPhonon 1.3, with our own scripts for the force constants", "known_error": "In our tests near 300 K, some in PBEsol, crystals that were too anharmonic for this method or had imaginary modes came out at 0.3 to 4 times the measured value."}, "notes": ["An element's sites are numbered in the order in which the structure lists them.", "Wavevectors q are in the reciprocal axes of the conventional cell.", "The remaining notes are on the crystal's structure and ground state.", "The gap in r²SCAN is typically 20 to 30% too narrow, by our tests."], "caution": "Some of these results are doubtful; see the notes after them.", "values": {"conductivity_W_per_m_K": null}, "structure": {"cell": {"a": 6.476, "b": 8.741, "c": 9.217, "beta": 125.24}, "sites": [["Mg", "4e", 0.1669, 0.1384, 0.0166], ["H", "4e", 0.0764, 0.1291, 0.6416], ["H", "4e", 0.298, 0.0688, 0.6294], ["H", "4e", 0.3137, -0.017, 0.2998], ["H", "4e", 0.435, 0.147, 0.3742], ["Se", "4e", 0.2336, 0.6538, 0.337], ["O", "4e", 0.0908, 0.6715, 0.7632], ["O", "4e", 0.136, 0.5942, 0.4652], ["O", "4e", 0.1607, 0.1422, 0.5818], ["O", "4e", 0.4116, 0.0645, 0.292], ["O", "4e", 0.4622, 0.2014, 0.0044]], "relaxed_in": "r²SCAN", "starting_structure": "a measured one from the Crystallography Open Database"}, "ground_state": {"method": "r²SCAN", "program": "dft", "energy_above_hull_meV_per_atom": 0, "magnetic_order": "none"}, "notes_on_the_results": {"notes": ["The conductivity isn't settled, since the calculation gives its phonons a mean width of 22.0% of their frequencies, counting none as over 100%, which is too wide for the method, whose limit is 8%. That width may be the method's error, since the crystal has stiff bonds, with phonons up to 3612 cm⁻¹, and where such bonds swing, as in a molecular ion, this method can overstate four-phonon scattering. Without four-phonon scattering, whose calculated rates are unsure once they are so high, the mean width would be 5.4%. The fitted force constants give no imaginary phonon.", "The solution itself came to 1.95 W/(m K), as a mean over directions. That and the figures below may be far off, and count as no values. In our tests, crystals that were too anharmonic mostly came out at 0.4 to 0.9 times their measured conductivities, but CuI at 4 times. The force constants were fitted to the forces in 70 randomly displaced supercells, with Born charges found by perturbation theory with r²SCAN.", "By direction, the solution came to 2.46 W/(m K) along a, 1.92 along b and 1.85 along c, and its principal values are 1.47, 1.92 and 2.47. The lowest lies 3° from the normal to a and b.", "The heat capacity is 3.22 MJ/(m³ K). In displacements as large as classical thermal motion's, the cubic forces are 26% of the harmonic ones. The strongest bonds set that figure, which says little of a loosely held atom. Over all the modes, most of which carry little heat, the phonons' widths are on average 22.0% of their frequencies, and would be 5.4% without four-phonon scattering. Four-phonon collisions make 30% of the scattering of those that carry the heat.", "Half of the heat is carried by phonons below 60 cm⁻¹, and nine tenths below 134, in a spectrum that reaches 3612 and whose widest gap runs from 1655 to 3196. Half is carried by free paths of over 8.3 nm, in modes that hold 0.48% of the heat capacity. Half is carried by phonons that are faster than 2.8 km/s, and half by those that live longer than 2.2 ps. These medians follow whichever modes still carry the heat, so more scattering can raise them.", "By frequency, 42% of the heat is carried below 50 cm⁻¹, and from there, in steps of 25 cm⁻¹, the shares are 27, 16, 4, 2, 2, 1, 1 and 1%, with 5% above 250. By branch, counted from the lowest at each wavevector, the first 6 carry 24, 25, 26, 4, 5 and 2%, and the other 126 together 15%.", "These are the 8 modes with the largest shares of the heat on this mesh of 125 wavevectors, each with its number of equivalent wavevectors, its frequency, speed and lifetime, and their joint share: branch 3 at q = (0, 0, 1/5), ×2, 41 cm⁻¹, 4.4 km/s, 6.1 ps, 4.4%; branch 2 at q = (0, 1/5, 0), ×2, 28 cm⁻¹, 3.5 km/s, 11 ps, 4.1%; branch 3 at q = (1/5, 0, −1/5), ×2, 68 cm⁻¹, 5.8 km/s, 2.6 ps, 4.0%; branch 2 at q = (0, 0, 1/5), ×2, 30 cm⁻¹, 3.3 km/s, 8.4 ps, 3.4%; branch 3 at q = (1/5, 1/5, −1/5), ×4, 74 cm⁻¹, 5.0 km/s, 1.8 ps, 3.0%; branch 3 at q = (0, 1/5, 0), ×2, 38 cm⁻¹, 4.7 km/s, 4.4 ps, 3.0%; branch 3 at q = (0, 1/5, 1/5), ×4, 60 cm⁻¹, 4.5 km/s, 2.4 ps, 2.9%; branch 3 at q = (1/5, 1/5, 0), ×4, 80 cm⁻¹, 5.2 km/s, 1.6 ps, 2.8%. The modes nearest Γ also stand for the longer waves that the mesh misses, so their shares, and those of the lowest frequencies, depend on the mesh. The four-phonon rates are sampled at random, so the lifetime and share of a mode that is scattered mostly that way can be far off.", "It would be 21% higher without four-phonon scattering, the same with one isotope of each element, and the same by relaxation times, which treat every collision as resisting the flow. Tunnelling between modes gives 61% of it, or 1.2 W/(m K), which is left out of the shares of the heat above. Our own correction for the longest sound waves, which phono3py's mesh samples poorly, gives 8% of the conductivity. In grains of 100 nm, whose walls scatter every phonon, it is 1.87 W/(m K), or 96% as much. That includes 1.2 W/(m K) of tunnelling, which was calculated again with the walls' scattering added to the modes' widths. Of the heat in those grains, tunnelling aside, half is carried below 61 cm⁻¹ and nine tenths below 148, and the lowest three branches carry 72%. With tunnelling, the conductivity within such a grain is 2.39 W/(m K) along a, 1.84 along b and 1.77 along c. Tunnelling isn't calculated again for the mean values without four-phonon scattering and with one isotope of each element, but is held at 1.2 W/(m K).", "By the fitted force constants, the lowest optical mode at Γ is 83 cm⁻¹, with 53% of its kinetic energy on Se and 37% on O (14% on O5 and 12% on O1); and the lowest mode of the waves that double the cell, at q = (0, 1/2, 0), is 51 cm⁻¹, moving the atoms mostly along a, with 46% of its kinetic energy on Se, 40% on O and 12% on Mg. A mode can be low because its atoms are heavy, so these shares needn't show which atom is held most loosely.", "At 600 K its phonons are strongly damped. Heat then also shifts their frequencies, which is left out, and can change the value by a third or more. The widths and the four-phonon share may be too high, and the conductivity too low, since the crystal has stiff bonds, with phonons up to 3612 cm⁻¹, and where such bonds swing, as in a molecular ion, this method can overstate four-phonon scattering. Hydrogen's zero-point motion is large, and its effect on the force constants is left out. In our test, r²SCAN gave LiH 1.5 times its measured conductivity, and NaH 3 times a pressed pellet's.", "A separate calculation of its harmonic spectrum, by frozen waves, found no imaginary mode at its own wavevectors."]}, "run_times": {"this_property": ["Drawing of randomly displaced supercells: 8 s on 4 vCPUs (AMD EPYC).", "r²SCAN single point, 74 runs: from 10 s (220 atoms, 2 k-points) to 1.9 min (220 atoms, 6 k-points) on 16 vCPUs, summing to 33 min.", "r²SCAN DFPT permittivity and Born charges with their ground state (44 atoms, 24 k-points, further k-points of its own for the field's response): 41 s on 16 vCPUs (Intel Xeon).", "phono3py and FourPhonon, phonon Boltzmann transport with three-phonon scattering and randomly sampled four-phonon processes, after a fit of force constants to given forces (44 atoms, 125 three-phonon q-points): 16 min on 16 vCPUs (AMD EPYC).", "Together these used 13 vCPU-hours."]}}